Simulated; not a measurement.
{"formula": "C12H10CuN2O6", "space_group": "Cc", "property": "surface energy and band edges", "of": {"face": "(1 0 0)", "terminations": ["O (out of HO), with H at 0.16 Å beneath it as cut", "H (out of HO), with H at 0.36 Å beneath it as cut"]}, "method": {"name": "r²SCAN+rVV10 on a slab", "program": "dft"}, "notes": ["The cut shares one plane's atoms unevenly between the two sides, and a face that ends in a whole plane can have very different values.", "The cut breaks only hydrogen bonds, 2.0 H···O (1.67 Å) per nm², for the two new faces together.", "The slab's two sides differ, so its energy and stress are their means, and any pair of numbers is in the order of the terminations.", "The slab is bare and stoichiometric. A learned potential (PET-OMat) chose its cut.", "The remaining notes are on the crystal's structure and ground state.", "r²SCAN binds monovalent Cu in oxides too weakly against divalent Cu and the metal, by about 0.1 eV for each Cu atom in our test against measurement. So it makes Cu₂O unstable against CuO and Cu, though the real one is stable.", "Without a U, the gap in r²SCAN+rVV10 of a compound with moments on an open d shell can be several times too narrow.", "r²SCAN+rVV10 can choose the wrong magnetic order, or give one to a crystal that really has none."], "caution": "Some of these results are doubtful; see the notes after them.", "values": {"mean_surface_energy_J_per_m2": null, "ionisation_energy_eV": null, "electron_affinity_eV": null}, "structure": {"cell": {"a": 11.277, "b": 8.283, "c": 12.259, "beta": 94.66}, "sites": [["N", "4a", 0, 0.0162, 0], ["N", "4a", 0.0096, 0.0227, 0.3213], ["H", "4a", 0.0412, 0.318, 0.0558], ["H", "4a", 0.1274, 0.4147, 0.5437], ["H", "4a", 0.1358, 0.2092, 0.7311], ["H", "4a", 0.2088, 0.1743, 0.2424], ["H", "4a", 0.1924, 0.1522, 0.4954], ["H", "4a", 0.2198, 0.4844, 0.7182], ["H", "4a", 0.2397, 0.1197, 0.1237], ["H", "4a", 0.3372, 0.134, 0.4476], ["H", "4a", 0.3048, 0.2991, 0.5314], ["H", "4a", 0.3549, 0.1078, 0.9115], ["Cu", "4a", 0.0147, 0.0283, 0.1616], ["C", "4a", 0.0336, 0.0807, 0.9053], ["C", "4a", 0.0814, 0.3509, 0.9818], ["C", "4a", 0.0827, 0.2417, 0.895], ["C", "4a", 0.1304, 0.4964, 0.4752], ["C", "4a", 0.1309, 0.2927, 0.7988], ["C", "4a", 0.181, 0.4497, 0.3801], ["C", "4a", 0.1787, 0.4454, 0.7907], ["C", "4a", 0.2685, 0.2177, 0.4675], ["C", "4a", 0.3938, 0.2808, 0.0571], ["C", "4a", 0.4151, 0.2152, 0.789], ["C", "4a", 0.4507, 0.3698, 0.973], ["C", "4a", 0.4574, 0.3449, 0.8626], ["O", "4a", 0.1795, 0.1132, 0.178], ["O", "4a", 0.2359, 0.3053, 0.3689], ["O", "4a", 0.341, 0.1497, 0.0337], ["O", "4a", 0.3645, 0.0897, 0.8305], ["O", "4a", 0.3992, 0.3466, 0.151], ["O", "4a", 0.4266, 0.227, 0.6902]], "relaxed_in": "r²SCAN+rVV10", "starting_structure": "a measured one from the Crystallography Open Database", "slab": {"atoms": 186, "thickness_A": 16.9, "surface_cell": {"a": 8.28, "b": 12.26, "gamma": 90.0}}}, "ground_state": {"method": "r²SCAN+rVV10", "program": "dft", "energy_above_hull_meV_per_atom": 211, "magnetic_order": "antiferromagnetic"}, "notes_on_the_results": {"notes": ["As cut, the slab seems to have an electric field inside, from a polar cut or from charge that passes between its sides, and it wasn't relaxed. Another termination of this face needn't have one. Such a field tilts a slab's levels, and makes its energy depend on its thickness. So its figures are unreliable, and none is given as a value.", "The remaining notes are on the crystal's structure and ground state.", "Its volume ends 5% smaller than in the measured structure from which it began. The calculation leaves out thermal and zero-point expansion."], "on_the_method": {"known_error": "None applies, since it gives no value."}}, "run_times": {"this_property": ["The learned potential PET-OMat, first guess at the structure, which DFT may not use (62 atoms): 24 s on 4 vCPUs (AMD EPYC).", "The learned potential PET-OMat, screening and relaxations of candidate slabs, 7 runs: from 9 s (at most 96 atoms) to 18 min (at most 200 atoms, 11 faces) on 16 vCPUs, summing to 37 min.", "r²SCAN+rVV10 single point, 24 runs (spin-polarised): from 25 s (62 atoms, 18 k-points) to 28 min (186 atoms, 35 k-points, cell with vacuum) on 16 vCPUs (AMD EPYC), summing to 2.7 h.", "r²SCAN+rVV10 relaxation in a fixed cell, 6 runs (spin-polarised, cell with vacuum): from 2.1 min (62 atoms, 9 k-points, 15 steps) to 33 min (186 atoms, 18 k-points, 21 steps) on 16 vCPUs (AMD EPYC), summing to 58 min.", "r²SCAN+rVV10 single point with band energies, 2 runs (spin-polarised): 30 s (62 atoms, 16 k-points, bands at 1 k-point) and 7.0 min (124 atoms, 64 k-points, bands at 20 k-points, cell with vacuum) on 16 vCPUs (AMD EPYC).", "HSE06 single point with band energies (62 atoms, 16 k-points, bands at 3 k-points, spin-polarised): 2.1 min on 16 vCPUs (AMD EPYC).", "HSE06 single point (62 atoms, 9 k-points, spin-polarised, cell with vacuum): 2.3 min on 16 vCPUs (AMD EPYC).", "Together these used 72 vCPU-hours.", "These runs were for 5 cuts of its faces together."]}}